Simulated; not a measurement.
{"formula": "NiPdPtAl", "space_group": "Pmmm", "property": "optical response and colour of a metal", "method": {"name": "r²SCAN", "program": "dft", "known_error": "In our tests on 21 metals, its reflectance near 633 nm missed the measured one by 4 percentage points in the median, but by 19 to 28 in copper, TiN and AuAl₂, and in an earlier test by 38 in VN."}, "notes": ["The spectrum is that of independent particles, without local fields or spin–orbit coupling. The free electrons' damping isn't calculated, but taken as 0.1 eV. The transitions between bands are smeared by 0.1 eV, and their lifetimes, which would smooth peaks and dips, are left out.", "A reflectance is a flat surface's at normal incidence, and the colour is that of its mirror reflection in daylight. They and ε are means over polarisations. The film is free-standing and has that mean ε, and the sunlight is AM1.5G. The sphere is far smaller than the wavelength, and a value for a range is a mean over photon energy.", "These are the figures of the magnetic order that is given, and can change much with that order. The plasma energy and colour can be far off if the moments are false.", "The lowest plasmon is taken as the first energy at which ε₁ rises through zero with an ε₂ under 2, or under 5 if that zero is sharp. The strongest peak of energy loss can lie far higher. Over 8 eV ε₁ often grazes zero, so the plasmon can be many eV wide, and another zero could have counted. Its energy hasn't been tested against measurement.", "The remaining notes are on the crystal's structure and ground state.", "r²SCAN can give a metal moments that are too large, or that the real one lacks, and can choose the wrong order."], "values": {"unscreened_plasma_energy_of_free_electrons_eV": 4.57, "least_unscreened_plasma_energy_over_polarisations_eV": 4.15, "polarisation_of_plasmon_and_onset": "along a", "lowest_plasmon_eV": 17.91, "interband_onset_eV": null, "reflectance_percent": {"450 nm": 60, "550 nm": 65, "633 nm": 65, "650 nm": 65}, "permittivity_at_633_nm": {"ε1": -7.6, "ε2": 32}, "interband_ε2": {"0.5 eV": 35, "0.75 eV": 38, "1 eV": 39, "1.25 eV": 35, "1.5 eV": 34, "2 eV": 31, "3 eV": 12, "5 eV": 5.9}, "plasmonic_quality_−ε1/ε2_at_633_nm": 0.24, "colour_CIELAB": {"L*": 84, "a*": -1, "b*": 4, "C*": 4}, "sunlight_absorbed_by_an_opaque_piece_percent": 37, "daylight_through_a_10_nm_film_percent": 17, "width_of_hyperbolic_range_eV": 0.0, "absorption_of_a_small_sphere_in_water_um2_per_um3": {"400 to 700 nm": 14, "700 to 1350 nm": 3.8}, "mean_interband_ε2_from_800_to_2500_nm": 36}, "structure": {"cell": {"a": 3.544, "b": 3.88, "c": 3.913}, "sites": [["Ni", "1a", 0, 0, 0], ["Pd", "1f", 0.5, 0.5, 0], ["Pt", "1d", 0.5, 0, 0.5], ["Al", "1g", 0, 0.5, 0.5]], "relaxed_in": "r²SCAN", "starting_structure": "a calculated one from the Alexandria database"}, "ground_state": {"method": "r²SCAN", "program": "dft", "energy_above_hull_meV_per_atom": 52, "magnetic_order": "ferromagnetic"}, "notes_on_the_results": {"notes": ["The free electrons' plasma energy is 4.57 eV (5.2 along a, 4.1 along b and 4.3 along c). The plasmon is given for light polarised along a, where the crystal conducts best. That polarisation's ε₁ first rises through zero at 0.96 eV, but with an ε₂ of 42 that is too damped to count as a plasmon. The lowest zero that is sharp, or has little loss, is the plasmon at 17.91 eV.", "For light polarised along a, the ε₂ of the transitions between bands is already over 1 at 0.3 eV, the lowest energy that is looked at, so no onset is given. A clear window, in which it stays under 1 just above the plasmon, is looked for only where the plasmon lies under 5 eV.", "At 633 nm, depending on the polarisation, it reflects 66% along a, 66% along b and 64% along c, a contrast of 3 points by the unrounded values.", "The absorption of a small sphere of it in water has no strong, clear peak between 0.5 and 5 eV, but rises to 71 μm² per μm³ by 5 eV. The sphere's plasmon needs ε₁ near −3.5 and a small ε₂.", "From 5.97 eV to 8 eV, the highest that is looked at, ε₁ is negative for one polarisation and positive for another, and that is the widest of several such stretches. But to count as hyperbolic it has to be larger in size than ε₂ in both, and no such range is 0.05 eV wide. Within that stretch it comes nearest at 7.48 eV, where ε is −1.2 + 5.2i along a, −0.16 + 5.0i along b and 0.85 + 4.5i along c."]}, "run_times": {"this_property": ["r²SCAN single point with independent-particle optics (4 atoms, 4,056 k-points, 2,028-point k-mesh for the optics, 64 bands, k·p interpolation between the k-points, spin-polarised): 51 s on 16 vCPUs (AMD EPYC)."]}}